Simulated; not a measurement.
{"formula": "K2HfZr2S6", "space_group": "C2/m", "property": "relaxed structure and formation energy", "method": {"name": "r²SCAN", "program": "dft", "known_error": "On compounds other than oxides and halides in our tests, it missed measured formation enthalpies by 0.06 eV per atom and volumes by 1.6% on average. Its competing phases and elements may have used any of our builds. Put on one zero, their energies agreed within 0.13 meV per atom in nine of ten, but about one magnetic run in fifty ended in another state."}, "notes": ["A learned potential took the relaxation's first steps, and DFT finished it. No distortion of lower symmetry was looked for, except any that an order of spins or orbitals brings, so the crystal may be unstable against one.", "The values with spin–orbit coupling rest on a further run, with no atom moved. All the others leave it out.", "The hull is built from a list of measured and predicted phases of these elements, in the same method. Most of those were relaxed by a learned potential and then loosely by DFT, which in a few left the potential's cell as it was.", "In our tests the cohesive energies of 22 transition metals missed by 0.4 eV per atom on average, and a compound carries its elements' errors in proportion.", "The states at the Fermi level are averaged over about 0.1 eV.", "A label such as S1 counts that element's sites, in the structure's order.", "Our list of phases has no other structure of this formula, so none was compared."], "values": {"formation_energy_eV_per_atom": -1.821, "energy_above_hull_meV_per_atom": 0, "cohesive_energy_eV_per_atom": 5.2, "band_gap_eV": 0.0, "states_at_fermi_level_per_eV_per_atom": 0.37, "unenhanced_sommerfeld_coefficient_mJ_per_K2_per_mol_of_atoms": 0.87, "density_g_per_cm3": 3.94, "volume_Å3_per_atom": 24.21, "magnetic_order": "none", "formation_energy_with_spin_orbit_eV_per_atom": -1.82, "band_gap_with_spin_orbit_eV": 0.0, "states_at_fermi_level_with_spin_orbit_per_eV_per_atom": 0.37, "dimensions_of_bonding": 3, "is_polar": false, "nearest_neighbours_Å": {"Hf–S": 2.56, "Zr–S": 2.6, "K–S": 3.13}, "neighbours": {"K": "6 S (4 at 3.13 and 2 at 3.14 Å)", "Hf": "6 S (4 at 2.56 and 2 at 2.57 Å) [HfS₆ octahedron]", "Zr": "6 S (4 at 2.60 and 2 at 2.62 Å) [ZrS₆ octahedron]", "S1": "1 Hf at 2.57 Å, 2 Zr at 2.60 Å and 2 K at 3.13 Å", "S2": "1 Hf at 2.56 Å, 2 Zr at 2.60 and 2.62 Å and 2 K at 3.13 and 3.14 Å"}, "shortest_distances_of_other_pairs_Å": {"K–K": 3.66, "Zr–Zr": 3.67, "Hf–Zr": 3.67}, "lowest_mixture_of_other_formulas": [{"formula": "K2Zr3S6", "space_group": "C2/m", "share_of_atoms": 0.667, "formation_energy_eV_per_atom": -1.832, "structure_is_from": "Alexandria"}, {"formula": "K2Hf3S6", "space_group": "C2/m", "share_of_atoms": 0.333, "formation_energy_eV_per_atom": -1.791, "structure_is_from": "Alexandria"}], "energy_above_that_mixture_meV_per_atom": -2}, "structure": {"cell": {"a": 6.372, "b": 11.013, "c": 7.887, "beta": 105.77}, "sites": [["K", "4g", 0, 0.168, 0], ["Hf", "2c", 0, 0, 0.5], ["Zr", "4h", 0, 0.3335, 0.5], ["S", "4i", 0.2633, 0, 0.3035], ["S", "8j", 0.2315, 0.1635, 0.6965]], "relaxed_in": "r²SCAN", "before_relaxation": {"source": "a calculated one from the Alexandria database", "space_group": "C2/m", "cell": {"a": 6.378, "b": 11.032, "c": 7.962, "beta": 105.72}, "sites": [["K", "4g", 0, 0.1681, 0], ["Hf", "2c", 0, 0, 0.5], ["Zr", "4h", 0, 0.3331, 0.5], ["S", "4i", 0.2628, 0, 0.3039], ["S", "8j", 0.2315, 0.1631, 0.6965]]}}, "notes_on_the_results": {"notes": ["Through its 6 S, Hf shares edges with 6 Zr. Through its 6 S, Zr shares edges with 3 Hf and 3 Zr. That count leaves out K.", "The formation energy is relative to bcc K, hcp Hf, ω-Zr (lower in r²SCAN than its usual form) and orthorhombic S₈.", "The relaxed crystal is itself among the listed phases, one from Alexandria.", "No lower state came from starting with parallel or opposed spins. The first, coarse run had moments, which died in the relaxation."]}, "run_times": {"relaxation_and_ground_state": ["The learned potential PET-MAD, first guess at the structure, which DFT may not use (11 atoms): 15 s on 4 vCPUs (AMD EPYC).", "r²SCAN single point, 4 runs (11 atoms): from 12 s (135 k-points, light settings) to 31 s (36 k-points, spin-polarised) on 4 vCPUs (Intel Xeon), summing to 71 s.", "r²SCAN single point, 9 runs: from 10 s (11 atoms, 135 k-points, spin-polarised, light settings) to 37 s (22 atoms, 72 k-points, spin-polarised, light settings) on 16 vCPUs (Intel Xeon), summing to 3.0 min.", "r²SCAN relaxation, 2 runs (11 atoms, 180 k-points, spin-polarised, 4 steps): 17 to 26 s each on 16 vCPUs (Intel Xeon).", "r²SCAN single point with band energies (11 atoms, 180 k-points, bands at 243 k-points): 14 s on 16 vCPUs (Intel Xeon).", "r²SCAN single point with density of states (11 atoms, 81 k-points, 648-point k-mesh for the density of states): 11 s on 16 vCPUs (Intel Xeon).", "r²SCAN+SOC single point with density of states (11 atoms, 81 k-points, 648-point k-mesh for the density of states): 21 s on 16 vCPUs (AMD EPYC).", "Together these used 78 vCPU-minutes."]}}